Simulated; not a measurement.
{"formula": "Ca2CoRu3B4", "space_group": "P-4m2", "property": "optical response and colour of a metal", "method": {"name": "r²SCAN", "program": "dft", "known_error": "In our tests on 21 metals, its reflectance near 633 nm missed the measured one by 4 percentage points in the median, but by 19 to 28 in copper, TiN and AuAl₂, and in an earlier test by 38 in VN."}, "notes": ["The spectrum is that of independent particles, without local fields or spin–orbit coupling. The free electrons' damping isn't calculated, but taken as 0.1 eV. The transitions between bands are smeared by 0.1 eV, and their lifetimes, which would smooth peaks and dips, are left out.", "A reflectance is a flat surface's at normal incidence, and the colour is that of its mirror reflection in daylight. They and ε are means over polarisations. The film is free-standing and has that mean ε, and the sunlight is AM1.5G. The sphere is far smaller than the wavelength, and a value for a range is a mean over photon energy. The dip is the lowest clear local minimum from 390 to 750 nm, and its place is only rough.", "The lowest plasmon is taken as the first energy at which ε₁ rises through zero with an ε₂ under 2, or under 5 if that zero is sharp. The strongest peak of energy loss can lie far higher. Over 8 eV ε₁ often grazes zero, so the plasmon can be many eV wide, and another zero could have counted. Its energy hasn't been tested against measurement.", "The remaining notes are on the crystal's structure and ground state.", "r²SCAN puts the magnetic metals Cr, Fe and Co too low in energy beside many of their compounds, so one that has been made can seem unstable, most of all where that element is among its competing phases."], "structure": {"cell": {"a": 3.892, "c": 9.791}, "sites": [["Ca", "2g", 0, 0.5, 0.2453], ["Co", "1a", 0, 0, 0], ["Ru", "1b", 0.5, 0.5, 0], ["Ru", "1c", 0.5, 0.5, 0.5], ["Ru", "1d", 0, 0, 0.5], ["B", "2g", 0, 0.5, 0.5699], ["B", "2g", 0, 0.5, 0.936]], "relaxed_in": "r²SCAN", "starting_structure": "a calculated one, made by putting other elements into a structure from the Materials Project or the Crystallography Open Database and relaxing it with the learned potential PET-OMat"}, "values": {"unscreened_plasma_energy_of_free_electrons_eV": 2.94, "least_unscreened_plasma_energy_over_polarisations_eV": 1.45, "polarisation_of_plasmon_and_onset": "across c", "lowest_plasmon_eV": 14.58, "interband_onset_eV": null, "reflectance_percent": {"450 nm": 33, "550 nm": 32, "633 nm": 40, "650 nm": 40}, "permittivity_at_633_nm": {"ε1": 5.1, "ε2": 10}, "dip_in_reflectance": {"wavelength_nm": 540, "reflectance_percent": 32}, "interband_ε2": {"0.5 eV": 34, "0.75 eV": 15, "1 eV": 8.7, "1.25 eV": 8.6, "1.5 eV": 11, "2 eV": 10, "3 eV": 8.6, "5 eV": 7.9}, "colour_CIELAB": {"L*": 66, "a*": 4, "b*": 2, "C*": 4}, "sunlight_absorbed_by_an_opaque_piece_percent": 60, "daylight_through_a_10_nm_film_percent": 44, "width_of_hyperbolic_range_eV": 0.0, "absorption_of_a_small_sphere_in_water_um2_per_um3": {"400 to 700 nm": 14, "700 to 1350 nm": 6.1}, "mean_interband_ε2_from_800_to_2500_nm": 13}, "ground_state": {"method": "r²SCAN", "program": "dft", "energy_above_hull_meV_per_atom": 27, "magnetic_order": "none"}, "notes_on_the_results": {"notes": ["The free electrons' plasma energy is 2.94 eV (3.5 across c and 1.5 along c). The plasmon is given for light polarised across c, where the crystal conducts best. That polarisation's ε₁ first rises through zero at 1.08 eV, but with an ε₂ of 13 that is too damped to count as a plasmon. The lowest zero that is sharp, or has little loss, is the plasmon at 14.58 eV.", "Up to 8 eV, the mean ε₂ of the transitions between bands has local peaks of 12 at 1.5 eV and 11 at 3.3 eV. For light polarised across c, the ε₂ of the transitions between bands is already over 1 at 0.3 eV, the lowest energy that is looked at, so no onset is given. A clear window, in which it stays under 1 just above the plasmon, is looked for only where the plasmon lies under 5 eV.", "At 633 nm, by axis, ε is 2.1 + 13i across c and 11 + 5.5i along c. Depending on the polarisation, it reflects 44% across c and 32% along c, a contrast of 12 points.", "Between 0.5 and 5 eV, a small sphere of it in water absorbs with its most prominent peak at 0.72 eV, where its cross-section for each volume is 8.1 μm² per μm³ and ε is −2.5 + 3.7i for the polarisation that absorbs most. By 5 eV that cross-section has risen further, to 40. The sphere's plasmon needs ε₁ near −3.5 and a small ε₂.", "From 6.52 eV to 8 eV, the highest that is looked at, ε₁ is negative for one polarisation and positive for another, and that is the widest of several such stretches. But to count as hyperbolic it has to be larger in size than ε₂ in both, and no such range is 0.05 eV wide. Within that stretch it comes nearest at 7.40 eV, where ε is −1.4 + 5.4i across c and 1.7 + 6.4i along c."]}, "run_times": {"this_property": ["r²SCAN single point with independent-particle optics (10 atoms, 384 k-points, 192-point k-mesh for the optics, 126 bands, k·p interpolation between the k-points): 67 s on 4 vCPUs (AMD EPYC)."]}}